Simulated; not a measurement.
{"formula": "LuGaO3", "space_group": "P6_3cm", "property": "lattice thermal conductivity", "of": {"temperature_K": 600}, "method": {"name": "the phonons' Boltzmann equation with three-phonon, four-phonon and isotope scattering, and wave-like tunnelling between branches, on forces from r²SCAN", "program": "The DFT code, phono3py 4.13 and FourPhonon 1.3, with our own scripts for the force constants", "known_error": "In our test of r²SCAN near 300 K on 7 crystals with such strongly damped phonons, it was typically a factor of 1.4 from the measured value, and mostly too low."}, "notes": ["The crystal is taken as perfectly ordered, and any mixing of its elements on one kind of site, as in a solid solution, would usually lower the conductivity, and greatly if their masses differ widely.", "The conductivity is a mean over directions, for the perfect lattice as it is at 0 K, whether or not that survives to this temperature.", "The force constants were fitted to the forces in 48 randomly displaced supercells, with Born charges found by perturbation theory with r²SCAN.", "The strongest bonds set the cubic forces' share, which says little of a loosely held atom.", "The carriers' medians are weighted by the heat that each mode carries, and that of the free path needn't be the product of the other two. These medians follow whichever modes still carry the heat, so more scattering can raise them.", "Branches are counted from the lowest at each wavevector.", "The phonons' mesh has 147 wavevectors, and a listed mode's share of the heat is that of all its equivalent wavevectors together. The modes nearest Γ also stand for the longer waves that the mesh misses, so their shares, and those of the lowest frequencies, depend on the mesh.", "Tunnelling between branches is in the conductivity, and is left out of the shares of the heat and of the medians.", "The grains' walls are taken to scatter every phonon. The values by axis within one grain have the bulk crystal's tunnelling.", "An element's sites are numbered in the order in which the structure lists them.", "Wavevectors q are in the reciprocal axes of the conventional cell.", "The remaining notes are on the crystal's structure and ground state.", "The gap in r²SCAN is typically 20 to 30% too narrow, by our tests."], "caution": "Some of these results are doubtful; see the notes after them.", "values": {"conductivity_W_per_m_K": 7.1, "conductivity_by_axis_W_per_m_K": {"a": 6.6, "b": 6.6, "c": 8.0}, "isotopically_pure_conductivity_W_per_m_K": 7.2, "conductivity_in_100_nm_grains_W_per_m_K": 4.3, "conductivity_by_axis_within_one_100_nm_grain_W_per_m_K": {"a": 4.2, "b": 4.2, "c": 4.5}, "frequency_below_which_heat_is_carried_in_100_nm_grains_cm-1": {"50%": 74, "90%": 173}, "percent_of_heat_by_the_lowest_three_branches_in_100_nm_grains": 56, "lattice_thermal_diffusivity_mm2_per_s": 2.2, "isochoric_heat_capacity_MJ_per_m3_K": 3.27, "heat_carriers": {"median_free_path_nm": 56, "median_speed_km_per_s": 3.0, "median_lifetime_ps": 16, "percent_of_heat_capacity_that_carries_half_the_heat": 0.44}, "frequency_below_which_heat_is_carried_cm-1": {"50%": 55, "90%": 136}, "percent_of_heat_by_frequency_cm-1": {"0 to 40": 31, "40 to 60": 24, "60 to 80": 15, "80 to 100": 14, "100 to 120": 4, "120 to 140": 3, "140 to 160": 2, "160 to 180": 2, "180 to 200": 1, "over 200": 4}, "percent_of_heat_by_branch": {"1": 26, "2": 30, "3": 14, "4": 5, "5": 8, "6": 0, "7 to 90": 17}, "modes_that_carry_the_most_heat": [{"branch": 2, "at": "q = (1/7, 0, 0)", "equivalent_wavevectors": 6, "frequency_cm-1": 34, "speed_km_per_s": 3.5, "lifetime_ps": 59, "percent_of_heat": 9.3}, {"branch": 2, "at": "q = (1/7, 0, 1/3)", "equivalent_wavevectors": 12, "frequency_cm-1": 44, "speed_km_per_s": 3.2, "lifetime_ps": 34, "percent_of_heat": 8.5}, {"branch": 3, "at": "q = (1/7, 0, 0)", "equivalent_wavevectors": 6, "frequency_cm-1": 51, "speed_km_per_s": 5.3, "lifetime_ps": 20, "percent_of_heat": 7.3}, {"branch": 1, "at": "q = (1/7, 0, 0)", "equivalent_wavevectors": 6, "frequency_cm-1": 27, "speed_km_per_s": 2.9, "lifetime_ps": 65, "percent_of_heat": 7.3}, {"branch": 5, "at": "q = (1/7, 0, 1/3)", "equivalent_wavevectors": 12, "frequency_cm-1": 82, "speed_km_per_s": 5.4, "lifetime_ps": 10, "percent_of_heat": 7.2}, {"branch": 1, "at": "q = (0, 0, 1/3)", "equivalent_wavevectors": 2, "frequency_cm-1": 35, "speed_km_per_s": 3.4, "lifetime_ps": 76, "percent_of_heat": 4.8}, {"branch": 2, "at": "q = (0, 0, 1/3)", "equivalent_wavevectors": 2, "frequency_cm-1": 35, "speed_km_per_s": 3.4, "lifetime_ps": 76, "percent_of_heat": 4.8}, {"branch": 1, "at": "q = (1/7, 0, 1/3)", "equivalent_wavevectors": 12, "frequency_cm-1": 40, "speed_km_per_s": 3.0, "lifetime_ps": 20, "percent_of_heat": 4.5}], "heat_capacity_weighted_anharmonic_linewidth_percent_of_frequency": 4.2, "cubic_forces_at_classical_thermal_displacements_percent_of_harmonic": 21, "four_phonon_percent_of_heat_carrying_phonons_scattering": 6, "tunnelling_percent_of_conductivity": 11}, "structure": {"cell": {"a": 5.933, "c": 11.615}, "sites": [["Lu", "2a", 0, 0, 0], ["Lu", "4b", "1/3", "2/3", 0.0426], ["Ga", "6c", 0.3342, 0, 0.2751], ["O", "2a", 0, 0, 0.2988], ["O", "4b", "1/3", "2/3", 0.2552], ["O", "6c", 0.3048, 0, 0.112], ["O", "6c", 0.3615, 0, 0.4369]], "relaxed_in": "r²SCAN", "starting_structure": "a calculated one from the Materials Project"}, "ground_state": {"method": "r²SCAN", "program": "dft", "energy_above_hull_meV_per_atom": 12, "magnetic_order": "none"}, "notes_on_the_results": {"notes": ["The conductivity would be 6% higher without four-phonon scattering, and unchanged in the relaxation-time approximation.", "Our own correction for the longest sound waves, which phono3py's mesh samples poorly, gives 21% of the conductivity.", "Tunnelling isn't calculated again for the mean values without four-phonon scattering, with one isotope of each element and in grains, but is held at 0.75 W/(m K).", "By the fitted force constants, the lowest optical mode at Γ is 76 cm⁻¹, moving the atoms mostly perpendicular to c, with 91% of its kinetic energy on Lu (62% on Lu2 and 30% on Lu1); and the lowest mode of the waves that double the cell, at A, is 50 cm⁻¹, moving the atoms mostly perpendicular to c, with 69% of its kinetic energy on Lu (46% on Lu2 and 23% on Lu1), 18% on Ga and 13% on O.", "At 600 K its phonons are strongly damped. Heat then also shifts their frequencies, which is left out, and can change the value by a third or more.", "A separate calculation of its harmonic spectrum, by frozen waves, found no imaginary mode at its own wavevectors."]}, "run_times": {"this_property": ["Drawing of randomly displaced supercells: 2 s on 4 vCPUs (Intel Xeon).", "r²SCAN single point, 46 runs: from 13 s (120 atoms, 2 k-points) to 68 s (150 atoms, 6 k-points) on 16 vCPUs (AMD EPYC), summing to 22 min.", "r²SCAN single point, 6 runs: from 28 s to 46 s (both of those: 90 atoms, 2 k-points) on 4 vCPUs (AMD EPYC), summing to 4.0 min.", "r²SCAN DFPT permittivity and Born charges with their ground state (30 atoms, 32 k-points, further k-points of its own for the field's response): 39 s on 16 vCPUs (AMD EPYC).", "phono3py and FourPhonon, phonon Boltzmann transport with three-phonon scattering and randomly sampled four-phonon processes, after a fit of force constants to given forces (30 atoms, 147 three-phonon q-points): 4.4 min on 16 vCPUs (Intel Xeon).", "Together these used 7.4 vCPU-hours."]}}